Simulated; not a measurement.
{"formula": "CsYZn2Cl8", "space_group": "R-3", "property": "effective masses", "method": {"name": "r²SCAN+rVV10 without spin–orbit coupling or phonons, as the bare bands' conductivity masses, averaged over each edge's carriers at 300 K", "program": "Our DFT code and BoltzTraP2 26.3.1", "known_error": "We have no test on bands as narrow as its holes', whose masses depend strongly on the functional, and whose real carriers often hop as small polarons, while in our tests the electrons' masses of 12 semiconductors were 8% off HSE06's."}, "notes": ["A carrier's mass is the harmonic mean over directions.", "The distance to the next band is the least at one k-point, among the states within 0.1 eV of the edge.", "Values are capped at 50 mₑ. A heavier mass is only rough, and the interpolation's noise can make it far too light.", "Coordinates of k are in the reciprocal axes of the conventional cell.", "The remaining notes are on the crystal's structure and ground state.", "The gap of a halide in r²SCAN+rVV10 is typically 25 to 35% too narrow, by our tests."], "caution": "The crystal's structure or ground state is in some doubt; see the notes after the results.", "values": {"electron_mass_mₑ": 2.1, "electron_masses_by_direction_mₑ": {"in the ab plane": 1.4, "along c": 42}, "electron_density_of_states_mass_mₑ": 6.3, "effective_density_of_conduction_states_at_300_K_per_cm3": 4e+20, "conduction_bottom_at": "zone-boundary point k = (0, 0.5, 1)", "distance_to_the_next_conduction_band_eV": 0.05, "hole_mass_mₑ": 8.5, "hole_masses_by_direction_mₑ": {"in the ab plane": 5.8, "along c": "over 50"}, "hole_density_of_states_mass_mₑ": 12, "effective_density_of_valence_states_at_300_K_per_cm3": 1.1e+21, "valence_top_at": "near k = (0.33, 0.35, 0.32)", "distance_to_the_next_valence_band_eV": 0.0}, "structure": {"cell": {"a": 6.371, "c": 27.597}, "sites": [["Cs", "3a", 0, 0, 0], ["Y", "3b", 0, 0, 0.5], ["Zn", "6c", 0, 0, 0.2521], ["Cl", "6c", 0, 0, 0.3312], ["Cl", "18f", 0.0078, 0.343, 0.5552]], "relaxed_in": "r²SCAN+rVV10", "starting_structure": "a calculated one from the Alexandria database"}, "ground_state": {"method": "r²SCAN+rVV10", "program": "our DFT code", "energy_above_hull_meV_per_atom": 26, "magnetic_order": "none"}, "repeats": [{"of": "a calculation of effective masses", "report": ["Carrier masses, on the structure that our DFT code relaxed, by BoltzTraP2 on VASP's bands in r²SCAN+rVV10 without spin–orbit coupling, whose gap is 4.30 eV. They are averaged over the carriers in all of a band edge's valleys at 300 K, with one relaxation time. Below, k is in the reciprocal axes of the conventional cell.", "Electrons, whose edge lies at the zone-boundary point k = (0, 0.5, 1): 1.44 mₑ in the ab plane and 41.8 along c, with a harmonic mean of 2.12. Their density-of-states mass, with all bands and valleys, is 6.33 mₑ. At the edge's own wavevector, the next band lies 0.42 eV higher. Among the states within 0.1 eV of the edge, that vertical distance falls to about 0.05 eV.", "Holes, whose edge lies at a point near k = (0.33, 0.33, 0): 5.81 mₑ in the ab plane and 130 along c, with a harmonic mean of 8.52. Their density-of-states mass, with all bands and valleys, is 12.4 mₑ. At the edge's own wavevector, the next band lies 0.40 eV lower. Among the states within 0.1 eV of the edge, that vertical distance falls to zero.", "A mass over 50 mₑ is only rough, and the interpolation's noise can make it far too light.", "Each run chooses its own uniform k-mesh, which here has 196 points, so part of any difference from another run may be the mesh's."], "run_times": {"this_calculation": ["BoltzTraP2, band interpolation and Boltzmann transport (12 atoms, 5 bands, 529 irreducible k-points): 4 s on 4 vCPUs (AMD EPYC)."]}}], "notes_on_the_results": {"notes": ["Holes, whose edge lies at a point near k = (0.33, 0.35, 0.32): 5.81 mₑ in the ab plane and 120 along c, with a harmonic mean of 8.52. Their density-of-states mass, with all bands and valleys, is 12.4 mₑ. At the edge's own wavevector, the next band lies 0.40 eV lower. Among the states within 0.1 eV of the edge, that vertical distance falls to zero.", "The remaining notes are on the crystal's structure and ground state.", "The crystal's relaxation moved far from the starting structure."]}, "run_times": {"this_property": ["Our DFT code, r²SCAN+rVV10 single point with band energies, 5 runs (12 atoms, 32 k-points): from 4 s (bands at 35 k-points) to 15 s (bands at 320 k-points) on 16 vCPUs, summing to 46 s.", "Our DFT code, r²SCAN+rVV10 single point with band energies (12 atoms, 32 k-points, bands at 1 k-point): 10 s on 4 vCPUs (Intel Xeon).", "BoltzTraP2, band interpolation and Boltzmann transport (12 atoms, 5 bands, 529 irreducible k-points): 4 s on 4 vCPUs (AMD EPYC).", "Together these used 13 vCPU-minutes."]}}